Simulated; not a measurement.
{"material": "amorphous SiO₂/largely crystalline HfO₂ with an oxide layer of 75% Ga and 25% Nb", "family": "dipole layers between amorphous silica and largely crystalline hafnia", "design": {"dopant": "Nb", "codopant": "Ga", "share": 75}, "added_cations_1e14_per_cm2": {"Ga": 5.44, "Nb": 1.81}, "method": "Learned potentials made this structure. NEP89 quenched the two films, and PET-MAD relaxed them, and then, with every mass set to 25 u, melted the middle of the stack at 5000 K, held it at 3200 K for 4.5 ps, cooled it to 1400 K in 9 ps and then to 100 K, and relaxed it. r²SCAN at 500 eV (PAW, Γ point, dipole correction) then relaxed it for up to 12 steps, towards 0.12 eV/Å. Atoms tagged 0 stayed where the potentials put them, and those tagged 2 moved as one body. The undoped stacks' and crystalline oxides' values were calculated beforehand in the DFT code, with the same PAW files. A threshold shift is the vacuum step of a blank, which is the same stack with a layer of HfO₂, less this stack's.", "check_against_measurements": "This method missed its check: for six elements, differences between mean shifts were 0.32 V off, where 0.25 was allowed and predicting no change gives 0.44. That supports a large change's direction, and not its size. The other quantities are unchecked. No measured shift was compared for Ga. No measured shift was compared for Nb.", "limits": "There is no silicon channel, gate metal or fixed charge, and the layer was put at the interface by hand. The potentials have no explicit long-range electrostatics. PET-MAD's energies favour large dipoles more than r²SCAN's do, so it probably exaggerates differences between layers. The slab's free faces can set its gap. The melt's height is fixed by an assumed volume for each oxide, which the added thickness mostly repeats.", "note": "This is one small glass. Its step scatters from glass to glass by 0.6 to 1.2 V, depending on the layer, so only the mean of many is a prediction. A state's shares are as the DFT code divides it among the atoms, and another division would give other shares.", "zero_of_the_shifts": "The blank only adds HfO₂ to HfO₂, which should shift nothing, yet its vacuum step lies 0.26 ± 0.05 V from that of the stack with no layer, for an unknown cause. So the zero of these shifts is unsure by about that much, and those from the blank were mostly more negative than the measured ones.", "threshold_shift_of_all_cells_V": {"mean": 0.107, "standard_error": 0.062, "cells": 126, "mean_from_the_stack_with_no_layer": 0.369}, "r2SCAN": {"vacuum_step_hafnia_less_silica_eV": -1.968, "slab_gap_eV": 3.559, "highest_filled_state_shares": {"O": 0.94, "Si": 0.0, "Hf": 0.04, "Nb": 0.0, "Ga": 0.02}, "lowest_empty_state_shares": {"O": 0.36, "Si": 0.01, "Hf": 0.08, "Nb": 0.42, "Ga": 0.14}, "threshold_shift_V": 0.475, "largest_force_left_eV_per_angstrom": 0.087, "dopants": {"Ga": {"effective_coordination_number": 3.81, "oxygen_bond_angstrom": 1.839, "share_of_its_oxygens_on_Si": 0.33, "share_of_its_oxygens_on_Hf": 0.71}, "Nb": {"effective_coordination_number": 4.17, "oxygen_bond_angstrom": 1.891, "share_of_its_oxygens_on_Si": 0.4, "share_of_its_oxygens_on_Hf": 0.6}}, "Si_O_Si_bridges": 41, "oxygens_on_one_Si": 14, "O_O_bonds": 0}, "HSE06_on_that_structure": {"vacuum_step_hafnia_less_silica_eV": -2.125, "slab_gap_eV": 4.693}, "structure_from_the_learned_potentials": {"cell_angstrom": [10.5, 10.5, 29.0], "elements": "O Si Si O O Si Si O O Si O O Si O O O O O Si O O O O O O O O O Si O O Si O O O Si Si O O O Si O O O Si O O Si O O Si Si Si O Si O O O O Si O O Si Si Si O Si Si O O O O Hf Hf O Hf Hf O O O Hf Hf O O O O O O O O O O Hf O O O Hf Hf Hf O O O O O O Hf O Hf O O O O O O O O O Hf Hf Hf O O O Hf O O O Hf O O Hf Hf Hf O O Hf O O Hf O O Hf O Hf Nb O Ga O Ga Nb O O Ga Ga O O O Ga O O O O O O O Ga", "tags": "1000101111101001001100001010101011101111000010000101110001101010001001101211121122121222121222211212211122211212112222212111111212112122221111221111111111111111111111", "positions_angstrom": [[10.215, 0.04, 10.082], [2.773, 7.508, 6.175], [5.548, 6.995, 6.979], [3.584, 1.217, 7.92], [2.487, 2.103, 10.197], [3.217, 6.475, 8.686], [10.488, 5.19, 10.727], [2.043, 2.298, 12.87], [3.708, 10.344, 10.286], [4.051, 9.548, 11.668], [0.988, 3.965, 11.047], [2.497, 7.604, 7.775], [2.269, 3.085, 11.481], [8.548, 8.969, 6.017], [0.393, 4.509, 6.754], [9.533, 1.766, 11.885], [6.854, 7.806, 7.491], [10.115, 5.268, 9.117], [3.702, 1.286, 9.532], [2.891, 8.388, 11.805], [9.142, 8.653, 8.588], [6.147, 5.694, 6.218], [2.276, 0.732, 5.788], [8.913, 0.657, 7.554], [3.556, 4.069, 11.602], [10.33, 0.14, 5.41], [8.111, 3.467, 13.976], [8.212, 4.478, 7.461], [9.881, 0.202, 11.694], [4.796, 1.503, 5.638], [9.13, 4.869, 11.549], [2.027, 4.667, 6.708], [2.963, 6.564, 10.226], [8.501, 9.792, 11.943], [5.089, 2.034, 9.887], [0.05, 9.358, 9.008], [6.108, 3.213, 9.474], [3.733, 10.297, 13.098], [5.7, 9.328, 11.582], [2.48, 8.203, 15.186], [6.69, 4.342, 6.918], [7.545, 0.778, 5.294], [4.416, 7.71, 6.023], [2.776, 3.269, 6.298], [7.039, 10.294, 11.394], [5.593, 3.934, 8.06], [2.401, 5.958, 5.74], [9.656, 5.201, 7.569], [9.346, 6.672, 6.958], [8.591, 0.606, 17.214], [8.824, 0.057, 6.022], [5.085, 4.309, 12.036], [1.85, 7.527, 10.897], [1.06, 8.426, 9.838], [1.202, 10.078, 6.115], [2.55, 5.073, 8.196], [4.798, 6.534, 8.34], [0.678, 6.521, 11.409], [6.084, 4.214, 10.743], [6.364, 1.635, 6.051], [7.653, 2.615, 9.333], [6.475, 1.238, 7.633], [9.39, 0.834, 15.759], [3.366, 1.736, 6.405], [7.773, 1.135, 8.616], [0.888, 9.844, 7.706], [5.456, 6.3, 14.157], [8.456, 7.984, 7.283], [6.737, 3.186, 5.806], [5.313, 5.796, 12.63], [7.327, 0.113, 9.812], [1.851, 8.677, 5.522], [2.767, 0.988, 17.308], [4.542, 2.199, 23.28], [9.837, 7.275, 19.524], [7.995, 3.872, 19.531], [4.811, 3.096, 19.586], [2.791, 1.05, 23.704], [7.721, 9.036, 18.427], [0.643, 7.626, 17.394], [2.789, 10.116, 22.177], [6.294, 10.115, 22.175], [3.095, 2.764, 16.201], [4.542, 3.452, 21.698], [9.887, 9.71, 15.662], [6.294, 8.742, 23.645], [9.792, 8.741, 23.656], [8.053, 8.704, 21.694], [2.888, 4.276, 19.993], [2.79, 6.303, 23.706], [6.364, 10.288, 20.071], [4.542, 0.727, 21.89], [9.789, 4.861, 22.181], [8.041, 5.98, 21.886], [6.293, 1.05, 23.703], [1.368, 2.245, 18.09], [9.939, 6.055, 17.804], [4.541, 7.449, 23.277], [3.896, 6.148, 18.949], [1.034, 8.703, 21.694], [8.044, 3.454, 21.697], [4.199, 9.856, 17.229], [6.203, 4.677, 20.123], [8.145, 0.959, 14.749], [1.041, 0.731, 21.888], [2.788, 4.863, 22.184], [4.54, 5.977, 21.891], [0.94, 3.481, 19.556], [4.051, 1.431, 18.835], [6.293, 3.491, 23.652], [2.793, 9.785, 20.043], [8.044, 0.73, 21.885], [2.403, 0.191, 15.321], [1.0, 4.759, 17.968], [1.04, 3.452, 21.701], [2.787, 8.743, 23.645], [6.292, 6.302, 23.704], [8.044, 2.197, 23.279], [6.292, 4.864, 22.18], [7.858, 4.639, 15.671], [4.543, 8.702, 21.694], [4.432, 5.38, 15.093], [9.636, 9.958, 20.032], [8.146, 0.733, 19.185], [5.139, 7.668, 19.152], [6.751, 2.276, 19.199], [9.394, 2.285, 19.442], [8.043, 7.449, 23.276], [1.443, 9.973, 17.792], [9.787, 3.489, 23.655], [1.158, 8.577, 19.383], [4.324, 9.494, 15.154], [1.038, 7.45, 23.278], [4.684, 4.298, 18.01], [9.788, 6.298, 23.706], [9.792, 10.111, 22.179], [9.791, 1.046, 23.706], [1.039, 5.978, 21.89], [4.646, 9.536, 19.256], [8.061, 4.904, 17.834], [5.452, 3.236, 13.204], [1.089, 3.618, 16.225], [2.791, 3.492, 23.656], [1.041, 2.196, 23.283], [8.107, 8.925, 16.564], [9.841, 4.739, 19.996], [4.591, 3.85, 16.196], [4.89, 7.793, 14.283], [2.825, 6.421, 15.537], [6.53, 1.898, 14.08], [6.321, 3.266, 15.82], [1.778, 5.04, 15.135], [8.516, 8.377, 19.935], [2.023, 0.588, 13.479], [6.938, 6.081, 14.744], [0.581, 10.259, 12.689], [0.03, 1.932, 15.631], [1.16, 9.015, 16.203], [6.706, 1.091, 12.351], [8.627, 7.178, 16.566], [2.323, 7.09, 19.688], [6.511, 9.098, 15.831], [9.818, 4.722, 16.042], [3.404, 6.591, 17.221], [5.319, 0.817, 14.905], [8.988, 3.337, 12.408]]}, "structure_after_r2SCAN": {"cell_angstrom": [10.5, 10.5, 29.0], "elements": "O Si Si O O Si Si O O Si O O Si O O O O O Si O O O O O O O O O Si O O Si O O O Si Si O O O Si O O O Si O O Si O O Si Si Si O Si O O O O Si O O Si Si Si O Si Si O O O O Hf Hf O Hf Hf O O O Hf Hf O O O O O O O O O O Hf O O O Hf Hf Hf O O O O O O Hf O Hf O O O O O O O O O Hf Hf Hf O O O Hf O O O Hf O O Hf Hf Hf O O Hf O O Hf O O Hf O Hf Nb O Ga O Ga Nb O O Ga Ga O O O Ga O O O O O O O Ga", "tags": "1000101111101001001100001010101011101111000010000101110001101010001001101211121122121222121222211212211122211212112222212111111212112122221111221111111111111111111111", "positions_angstrom": [[10.162, 0.062, 10.039], [2.773, 7.508, 6.175], [5.548, 6.995, 6.979], [3.584, 1.217, 7.92], [2.446, 2.07, 10.175], [3.217, 6.475, 8.686], [10.465, 5.247, 10.713], [2.045, 2.486, 12.798], [3.711, 10.319, 10.193], [4.024, 9.583, 11.608], [0.925, 3.987, 10.955], [2.497, 7.604, 7.775], [2.239, 3.167, 11.356], [8.548, 8.969, 6.017], [0.393, 4.509, 6.754], [9.458, 1.847, 11.776], [6.854, 7.806, 7.491], [10.115, 5.268, 9.117], [3.691, 1.292, 9.516], [2.873, 8.429, 11.794], [9.142, 8.653, 8.588], [6.147, 5.694, 6.218], [2.276, 0.732, 5.788], [8.913, 0.657, 7.554], [3.504, 4.176, 11.325], [10.33, 0.14, 5.41], [7.91, 3.598, 13.779], [8.212, 4.478, 7.461], [9.802, 0.28, 11.629], [4.796, 1.503, 5.638], [9.105, 4.98, 11.536], [2.027, 4.667, 6.708], [2.959, 6.603, 10.22], [8.429, 9.898, 11.959], [5.062, 2.06, 9.892], [0.05, 9.358, 9.008], [6.106, 3.207, 9.456], [3.66, 10.462, 12.942], [5.668, 9.357, 11.57], [2.259, 8.462, 14.853], [6.69, 4.342, 6.918], [7.545, 0.778, 5.294], [4.416, 7.71, 6.023], [2.776, 3.269, 6.298], [6.971, 10.358, 11.368], [5.593, 3.934, 8.06], [2.401, 5.958, 5.74], [9.656, 5.201, 7.569], [9.346, 6.672, 6.958], [8.483, 0.909, 16.929], [8.824, 0.057, 6.022], [4.993, 4.458, 11.849], [1.848, 7.553, 10.896], [1.055, 8.446, 9.845], [1.202, 10.078, 6.115], [2.55, 5.073, 8.196], [4.798, 6.534, 8.34], [0.688, 6.545, 11.419], [6.11, 4.261, 10.681], [6.364, 1.635, 6.051], [7.651, 2.61, 9.34], [6.475, 1.238, 7.633], [9.251, 1.083, 15.464], [3.366, 1.736, 6.405], [7.773, 1.135, 8.616], [0.888, 9.844, 7.706], [5.263, 6.511, 13.876], [8.456, 7.984, 7.283], [6.737, 3.186, 5.806], [5.162, 5.982, 12.355], [7.297, 0.107, 9.787], [1.851, 8.677, 5.522], [2.555, 1.262, 17.052], [4.289, 2.535, 22.93], [9.569, 7.61, 19.186], [7.748, 4.184, 19.193], [4.572, 3.406, 19.251], [2.538, 1.387, 23.354], [7.479, 9.362, 18.05], [0.429, 7.892, 17.073], [2.536, 10.453, 21.827], [6.041, 10.451, 21.825], [2.876, 3.025, 15.924], [4.288, 3.788, 21.348], [9.74, 9.976, 15.352], [6.041, 9.078, 23.295], [9.539, 9.077, 23.306], [7.8, 9.04, 21.343], [2.64, 4.611, 19.659], [2.536, 6.639, 23.355], [6.141, 10.57, 19.738], [4.289, 1.064, 21.539], [9.536, 5.197, 21.831], [7.788, 6.316, 21.535], [6.04, 1.386, 23.353], [1.134, 2.515, 17.787], [9.725, 6.348, 17.496], [4.288, 7.786, 22.927], [3.625, 6.434, 18.568], [0.78, 9.04, 21.343], [7.791, 3.79, 21.346], [3.963, 10.07, 17.012], [5.963, 4.992, 19.778], [7.937, 1.096, 14.536], [0.788, 1.067, 21.538], [2.535, 5.199, 21.833], [4.287, 6.313, 21.54], [0.693, 3.787, 19.203], [3.854, 1.719, 18.546], [6.04, 3.828, 23.301], [2.526, 10.117, 19.714], [7.79, 1.067, 21.535], [2.262, 0.419, 15.122], [0.801, 5.045, 17.62], [0.787, 3.788, 21.351], [2.534, 9.079, 23.295], [6.038, 6.638, 23.354], [7.79, 2.534, 22.929], [6.038, 5.2, 21.83], [7.654, 4.873, 15.388], [4.289, 9.038, 21.343], [4.226, 5.575, 14.773], [9.383, 10.288, 19.699], [7.908, 1.061, 18.84], [4.892, 7.918, 18.842], [6.511, 2.592, 18.848], [9.154, 2.606, 19.128], [7.79, 7.786, 22.926], [1.19, 10.253, 17.479], [9.534, 3.826, 23.305], [0.903, 8.892, 19.05], [4.153, 9.685, 14.968], [0.785, 7.787, 22.928], [4.413, 4.578, 17.674], [9.535, 6.634, 23.356], [9.539, 10.448, 21.829], [9.538, 1.383, 23.356], [0.786, 6.314, 21.54], [4.408, 9.782, 18.998], [7.83, 5.207, 17.499], [5.254, 3.417, 13.065], [0.885, 3.909, 15.871], [2.538, 3.828, 23.306], [0.787, 2.533, 22.933], [7.906, 9.221, 16.198], [9.598, 5.074, 19.628], [4.39, 4.067, 15.872], [4.65, 7.977, 14.026], [2.623, 6.676, 15.142], [6.33, 2.069, 13.917], [6.142, 3.484, 15.624], [1.569, 5.294, 14.741], [8.247, 8.723, 19.572], [1.95, 0.765, 13.3], [6.744, 6.307, 14.464], [0.526, 10.374, 12.599], [-0.147, 2.206, 15.264], [0.97, 9.272, 15.89], [6.554, 1.204, 12.219], [8.419, 7.484, 16.24], [2.072, 7.402, 19.323], [6.282, 9.307, 15.5], [9.615, 5.0, 15.729], [3.195, 6.898, 16.83], [5.105, 1.06, 14.802], [8.876, 3.406, 12.275]]}, "run_times": ["melt and quench of 2 cells with the learned potential PET-MAD, 64 runs (166 atoms): 2,062 to 4,913 s each on 4 vCPUs (AMD EPYC, Intel Xeon).", "r²SCAN relaxation, 128 runs (166 atoms): 105 to 1,262 s each on 16 vCPUs (AMD EPYC, Intel Xeon).", "HSE06 single point, 4 runs (166 atoms): 441 to 734 s each on 16 vCPUs (AMD EPYC)."]}